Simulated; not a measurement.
{"series": "Scattering at the faces of Cu (fcc), with half of a further layer, as a strip between two straight steps", "what_changes": "the face", "about": "These values are gathered from the members' own records, and the series may have further members that aren't given here. A pair of members is compared in the methods that have both. The methods disagree on it if two put it in opposite orders, each by more than any stated margin, and it's otherwise too close to tell if one is within that margin. Signs are counted likewise. A percentage is null where the mean size is within the margin. Agreement between methods doesn't show that they're right.", "quantities": [{"quantity": "drift_lost", "methods_and_checks": ["Plane-wave PAW DFT in the DFT code gave the probabilities with which the face reflects each Bloch state at the Fermi level of a half-infinite crystal into each other one. Boltzmann's equation then gave what that costs a current along the face, with the crystal's own band velocities and one mean free path for all states. Nothing is fitted. Structures were relaxed in r²SCAN (with rVV10 under a sheet), in cells about 1 nm wide, but for steps and ordered layers. A learned potential first relaxed any defects and roughness, and annealed or melted any cover that was laid at random, which may have ordered. All methods share those structures. Faces and their endings were chosen by their geometry, and not by their energies. drift_lost is 0 for a face that keeps every electron's velocity along it, and 1 for a diffuse one, and it passes 1 where electrons are turned back. One minus it is the specularity that gives a thick film the same resistivity under Fuchs' boundary condition on this crystal's own Fermi surface. That isn't the one that the free-electron formula would fit, nor the share that keeps its wavevector. The added resistivity times the thickness is for one such face on a film that is much thicker than the mean free path, and doesn't depend on that path. Both are means over the current's directions in the face, unless one is named. A point defect's cross-section is the rise in drift_lost over the flat bare face's, times the area for each defect. The atoms are frozen. Left out are roughness on scales beyond the cell, any conduction by surface states or by a covering layer itself, collisions while an electron lingers at the face, and a thin film's own quantised bands. This method missed its lab check. The main method differed from 14 measured rises in resistivity of thin single-crystal films, of 6 elemental metals, by a factor of 1.8 on average (all too low), with a guessed roughness or cover and the other face diffuse. In the one magnet it was over fourfold too low. It differed from 12 measured effects of covering or roughening a face by a factor of 2.0 on average, and on differences between one metal's covers did hardly better than predicting none. Nearly all of those measurements are from one laboratory. No compound has a firm check. Earlier calculations of scattering at faces missed too. For adsorbates in eight small cells, a cutoff of 570 eV, a thicker slab and a denser self-consistent mesh each moved drift_lost by at most 1.5%, four times the summed k-points by at most 3% (but one bare face's by 7%), and a deeper and finer relaxation by at most 6%. Cells 1.5 times as wide moved it by at most 3% for four rough faces and by +13% for an oxidised one, and raised four lone adsorbates' cross-sections by 0 to 23%. A smearing of 0.2 eV can itself change a face's reflections. Quantum wave packets, in tight-binding models fitted to DFT, were run on wide unrelaxed films 4 to 10 nm thick, with a lifetime of 15 fs. Their rise over the bulk's resistivity was the following multiple of this model's for the same finite film: 1.07 to 1.4 for rough Cu(111) and Cu(100), 1.4 to 1.6 for rough Rh(111), 1.6 to 2.4 for rough Mo(100), 0.8 to 0.9 for flat Cu(111), 1.2 to 1.3 for flat Rh(111), and 1.6 to 1.9 for flat Mo(100). On flat Cu(100) they gave a rise of 2 to 4%, where this model gives under 0.5%."], "members": [{"member": "Cu(111)", "note": "A whole layer of the conductor is 2.06 Å thick. Its steps are about 13.1 Å apart.", "r²SCAN": 0.348, "PBEsol": 0.348, "LAK": 0.353}, {"member": "Cu(100)", "note": "A whole layer of the conductor is 1.79 Å thick. Its steps are about 12.6 Å apart.", "r²SCAN": 0.264, "PBEsol": 0.268, "LAK": 0.269}, {"member": "Cu(110)", "note": "A whole layer of the conductor is 1.26 Å thick. Its steps are about 14.3 Å apart.", "r²SCAN": 0.231, "PBEsol": 0.234, "LAK": 0.231}], "agreement": {"margin": 0.02, "all methods": {"on_each_member's_sign": {"agree": 3, "disagree": 0}, "on_each_pair's_order": {"agree": 3, "disagree": 0}}, "PBEsol against r²SCAN": {"on_each_member's_sign": {"agree": 3, "disagree": 0}, "on_each_pair's_order": {"agree": 3, "disagree": 0}, "mean_difference": 0.00233, "mean_absolute_difference_as_percent_of_the_mean_size": 0.8, "mean_absolute_difference_in_changes_between_members_as_percent_of_their_mean_size": 3.4}, "LAK against r²SCAN": {"on_each_member's_sign": {"agree": 3, "disagree": 0}, "on_each_pair's_order": {"agree": 3, "disagree": 0}, "mean_difference": 0.00333, "mean_absolute_difference_as_percent_of_the_mean_size": 1.2, "mean_absolute_difference_in_changes_between_members_as_percent_of_their_mean_size": 4.3}}}, {"quantity": "one face's added resistivity times the film's thickness, in µΩ cm nm", "methods_and_checks": ["Plane-wave PAW DFT in the DFT code gave the probabilities with which the face reflects each Bloch state at the Fermi level of a half-infinite crystal into each other one. Boltzmann's equation then gave what that costs a current along the face, with the crystal's own band velocities and one mean free path for all states. Nothing is fitted. Structures were relaxed in r²SCAN (with rVV10 under a sheet), in cells about 1 nm wide, but for steps and ordered layers. A learned potential first relaxed any defects and roughness, and annealed or melted any cover that was laid at random, which may have ordered. All methods share those structures. Faces and their endings were chosen by their geometry, and not by their energies. drift_lost is 0 for a face that keeps every electron's velocity along it, and 1 for a diffuse one, and it passes 1 where electrons are turned back. One minus it is the specularity that gives a thick film the same resistivity under Fuchs' boundary condition on this crystal's own Fermi surface. That isn't the one that the free-electron formula would fit, nor the share that keeps its wavevector. The added resistivity times the thickness is for one such face on a film that is much thicker than the mean free path, and doesn't depend on that path. Both are means over the current's directions in the face, unless one is named. A point defect's cross-section is the rise in drift_lost over the flat bare face's, times the area for each defect. The atoms are frozen. Left out are roughness on scales beyond the cell, any conduction by surface states or by a covering layer itself, collisions while an electron lingers at the face, and a thin film's own quantised bands. This method missed its lab check. The main method differed from 14 measured rises in resistivity of thin single-crystal films, of 6 elemental metals, by a factor of 1.8 on average (all too low), with a guessed roughness or cover and the other face diffuse. In the one magnet it was over fourfold too low. It differed from 12 measured effects of covering or roughening a face by a factor of 2.0 on average, and on differences between one metal's covers did hardly better than predicting none. Nearly all of those measurements are from one laboratory. No compound has a firm check. Earlier calculations of scattering at faces missed too. For adsorbates in eight small cells, a cutoff of 570 eV, a thicker slab and a denser self-consistent mesh each moved drift_lost by at most 1.5%, four times the summed k-points by at most 3% (but one bare face's by 7%), and a deeper and finer relaxation by at most 6%. Cells 1.5 times as wide moved it by at most 3% for four rough faces and by +13% for an oxidised one, and raised four lone adsorbates' cross-sections by 0 to 23%. A smearing of 0.2 eV can itself change a face's reflections. Quantum wave packets, in tight-binding models fitted to DFT, were run on wide unrelaxed films 4 to 10 nm thick, with a lifetime of 15 fs. Their rise over the bulk's resistivity was the following multiple of this model's for the same finite film: 1.07 to 1.4 for rough Cu(111) and Cu(100), 1.4 to 1.6 for rough Rh(111), 1.6 to 2.4 for rough Mo(100), 0.8 to 0.9 for flat Cu(111), 1.2 to 1.3 for flat Rh(111), and 1.6 to 1.9 for flat Mo(100). On flat Cu(100) they gave a rise of 2 to 4%, where this model gives under 0.5%."], "members": [{"member": "Cu(111)", "note": "A whole layer of the conductor is 2.06 Å thick. Its steps are about 13.1 Å apart.", "r²SCAN": 4.05, "PBEsol": 4.03, "LAK": 4.14}, {"member": "Cu(100)", "note": "A whole layer of the conductor is 1.79 Å thick. Its steps are about 12.6 Å apart.", "r²SCAN": 3.02, "PBEsol": 3.07, "LAK": 3.07}, {"member": "Cu(110)", "note": "A whole layer of the conductor is 1.26 Å thick. Its steps are about 14.3 Å apart.", "r²SCAN": 3.03, "PBEsol": 3.07, "LAK": 3.04}], "agreement": {"margin": 0.3, "all methods": {"on_each_member's_sign": {"agree": 3, "disagree": 0}, "on_each_pair's_order": {"agree": 2, "disagree": 0, "too_close_to_tell": 1}}, "PBEsol against r²SCAN": {"on_each_member's_sign": {"agree": 3, "disagree": 0}, "on_each_pair's_order": {"agree": 2, "disagree": 0, "too_close_to_tell": 1}, "mean_difference": 0.0233, "mean_absolute_difference_as_percent_of_the_mean_size": 1.1, "mean_absolute_difference_in_changes_between_members_as_percent_of_their_mean_size": 6.8}, "LAK against r²SCAN": {"on_each_member's_sign": {"agree": 3, "disagree": 0}, "on_each_pair's_order": {"agree": 2, "disagree": 0, "too_close_to_tell": 1}, "mean_difference": 0.05, "mean_absolute_difference_as_percent_of_the_mean_size": 1.5, "mean_absolute_difference_in_changes_between_members_as_percent_of_their_mean_size": 7.8}}}]}